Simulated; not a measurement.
{"title": "Selective deposition: a molecule's loss from a full layer of aniline on wurtzite CoO(0001) with 5.7 bridging OH per nm² (a model of cobalt's native oxide), by heat", "notation": "A star marks what is bound to the surface. Where an atom or a bond is called the face's, it may be the layer's.", "scope": "Only a few sorts of loss were searched, and “the by-product” is whatever leaves the layer. The molecule's going back as it came isn't among them. A step that takes a proton of the face's was tried only for a molecule with one nearby. No other isomer of what leaves was searched.", "series": [{"series": "Selective deposition: a molecule's loss from a layer of aniline on each surface, by heat", "what_changes": "the surface"}, {"series": "Selective deposition: a molecule's loss from a layer of each inhibitor on wurtzite CoO(0001) with 5.7 bridging OH per nm² (a model of cobalt's native oxide), by heat", "what_changes": "the inhibitor"}], "method": {"slab": "The slab was cut from the bulk crystal, with 3 bilayers, an OH across each pair of top Co, and H on half of its back's O, so that every Co is Co(II) with four bonds. The whole slab was relaxed, and its lowest bilayer then held. An anneal with a learned potential moved half of the OH to other pairs, which r²SCAN+rVV10 found lower. Its moments are opposed, in the lowest collinear order that a search found, and its lattice is kept hexagonal. It carries a layer of C₆H₆N from aniline, held by N–Co bonds, in place of some of the face's OH (aniline + OH* → C₆H₆N* + H₂O), with 5 in the cell, or 3.6 per nm². Learned potentials proposed that packing, and it's full by our own criterion. For each sort of loss up to three molecules were tried, from the half that the potential finds better held (or the nearest pairs, for a disulfide), and the easiest is given. A weaker one may go sooner, and the last ones later. For this record DFT relaxed all but the 40 held atoms of the slab's 175 (Co₄₈C₃₀H₄₁N₅O₅₁), in a periodic cell of 12.74 by 12.74 Å at 120° (1.40 nm²) that is 30 Å high.", "dft": "Plane-wave PAW DFT in our DFT code, with a cutoff of 540 eV (around which the plane waves fade out), the Γ point alone, Gaussian smearing of 0.01 eV and a dipole correction. Each gas is one molecule in a box, at the same cutoff. Structures were converged on r²SCAN+rVV10's own forces, to 0.03 eV/Å unless a doubt says otherwise, by our optimiser, in which a learned potential only chooses the next point. Each energy is then a single point with a search for lower electronic states, magnetic ones included. That search keeps the slab's magnetic order. The values in HSE06-D3(BJ), optB88-vdW and rev-vdW-DF2 are such single points on r²SCAN+rVV10's structures, and not those methods' own minima or saddles. ωB97M-V was run only where r²SCAN+rVV10 gives the slab a gap of over 1.2 eV in all the states concerned.", "search_for_reactions": "The sorts of reaction were chosen by rule, from the molecule's groups and the face's sites. Each was searched with the potential PET-MAD (PET-MAD-S 1.6, learned from r²SCAN without spin), with D3(BJ) added, from many conformers at a few sites of each kind, by climbing from half-made bonds and by driving them. DFT followed the likeliest paths of the likeliest sorts, going by their tops and by how firmly their products are held. A product is its own path's, and a lower one may lie at another site. A saddle has a negative curvature in DFT, and was followed down on both sides. No barrier was searched for between the layer and a path's own start. A lower path, or another reaction altogether, may exist.", "warnings": "The optimiser's points go through the program's interface for dynamics, which can warn of a trajectory's energy whenever the search jumps to an unrelated structure. A real change of electronic state at a given structure shows against its single point, and is then listed as a doubt.", "states": "All of these are r²SCAN+rVV10's, unless a key names another method. An atom's number is its place in the cell, and a bonded neighbour is any atom within about 1.3 times the sum of the covalent radii, which at a saddle can be a mere contact. Energies count from the surface before the step, with any arriving gas far away. An imaginary wavenumber is from DFT's curvature along a direction that the optimiser's model gave, so its size is a lower limit. Atoms' moments are Hirshfeld's. A slab's gap and edges are those of the whole thin slab at its k-points, surface states and underside included, so they aren't the material's own. Where a molecule has no bound empty level, its LUMO is a state of its box. The dipole is the whole cell's, and is positive where its positive end is on top. Lists of vibrations hold the other atoms still, and so can give a smaller imaginary one. Positions are those of the molecule and the atoms that hold it, with the vacuum along +z."}, "known_errors": ["This method's transition states missed our check against measurements: r²SCAN+rVV10 put 18 of 19, mostly of small molecules on silicon and metals, lower against the gas than experiments do, and was off by 0.38 eV on average (76% of their mean size, or 3.7 decades in a rate at 250 °C), and rev-vdW-DF2 by 0.30 eV (59%). A second check judged r²SCAN+rVV10's mean errors by pass marks that we fixed beforehand. Its measurements are mostly of small molecules, and its desorptions mostly of weakly bound ones, near 200 K. The 55 free-energy barriers to desorption from metals were 22% off, mostly too high, which passes, but is no better than guessing one value for all (rev-vdW-DF2 was 30% off, mostly too low, and misses). Without Au and Ag r²SCAN+rVV10's error is 32%, which would miss. The 31 on bare oxides and graphite were 18% off, which passes (rev-vdW-DF2 was 29% off, and misses). The 20 prefactors of desorption were 1.5 decades off, mostly too high, which only just passes, but is no better than guessing one value for all. The 16 free-energy barriers to a first reaction on metals were 26% off, mostly too low, which misses (rev-vdW-DF2 was 26% off, mostly too low, and misses). The 14 free-energy barriers to a layer's decomposition on metals were 51% off, mostly too high, which misses, and is no better than guessing one value for all (rev-vdW-DF2 was 50% off, and misses). The worst was four times too high, in a perfect layer that left its fragments no free site, and 3 more layers gave no value. The 10 chances that a precursor reacts at a collision were 4.2 decades off, too high in 8, which misses, and is no better than guessing one value for all (rev-vdW-DF2 was 4.0 decades off, too high in 8, and misses). About half of those references are our estimates from the dose that saturates a face, whereas the calculation is for its best site. The 12 chances that H₂ or CH₄ reacts at a collision with a metal were 1.6 decades off, too high in 12, which passes (rev-vdW-DF2 was 1.0 decades off, too high in 10, and passes). The 43 full layers' densities were 27% off, which misses. On metals the outcome was right for 42 of 43 molecules that react on heating, and 18 of 27 that leave whole, which misses. Another 5 of its slowest cases hadn't ended. No rate was checked for a precursor of Mo, Ru or Hf, on a native oxide, or for any precursor on a layer.", "Four cases with cobalt's spin, three of them on its oxide, were repeated in VASP as r²SCAN+rVV10 single points. Of their 14 energies, 12 agree within 0.03 eV (by 1% of their mean size, on average). The other two are 0.4 and 1.1 eV higher in VASP (32% and 24%), which kept another spin in the first, and probably another electronic state in the second. Two repeats on the metal didn't finish.", "Outside the rates, energies are electronic ones, extrapolated to no smearing, with no zero-point, thermal or entropy terms and no spin–orbit coupling. They hold for this slab and coverage, and the slab's size wasn't varied for this case.", "The layer is one small, perfect patch, and its neighbours' rearranging adds noise to every energy. A molecule beside a gap, a step or an earlier loss may go much sooner. One that has made further bonds to the face or to its neighbours, which this layer leaves out, may go much later.", "These are calculated steps on ideal slabs, and no forecast of whether or where a film grows, even where the methods agree. A rule that we built on such steps called 22 of 50 published cases of selective deposition rightly (44%), where always saying “no selectivity” gets 25.", "On the cobalt oxide, rev-vdW-DF2 and optB88-vdW nearly close the slab's gap (to 0.1 and 0.2 eV, against 0.9 in r²SCAN+rVV10 and 2.6 in HSE06-D3(BJ)), so their values there deserve less trust. For two layers' loss by heat they put the products 0.4 to 1.1 eV (18 to 36%) below r²SCAN+rVV10's, where HSE06-D3(BJ) put them 0.3 eV above."], "doubts": ["A real native oxide is disordered, has the metal beneath it, and is closer to Co(OH)₂ and rock-salt CoO, whose Co has six bonds. Wurtzite stands in for those because a rock-salt slab had several orbital states within about 0.1 eV, between which repeated runs differed. No Hubbard U is applied to Co."], "reactions": [{"sort": "leaving with a proton of the face's", "equation": "C₆H₆N* + H* → aniline", "reacting_bonds": {"where_the_path's_search_began": "with the proton of an OH bonded to three Co, for the second molecule that was tried", "bonds_to_form": ["H106–N137"], "bonds_to_break": ["O105–H106"], "bonds_free_to_break_or_stay": ["N137–Co83"]}, "outcome": "One saddle was found on the path. Another proposed path has a saddle 0.17 eV lower in r²SCAN+rVV10, but was passed over, as its product was poorer or its other stages higher or not found.", "doubts": ["Some of these results are doubtful; see the notes after them."], "values": [{"quantity": "energy of the highest saddle, from the surface before it", "eV": {"r²SCAN+rVV10": 0.87, "HSE06-D3(BJ)": 0.9, "optB88-vdW": 0.79, "rev-vdW-DF2": 0.74}, "agreement": "The slab's 4 methods with dispersion agree on the sign, and span 0.16 eV, or 18% of r²SCAN+rVV10's value."}, {"quantity": "reaction energy with all the products on the surface, from the surface before it", "eV": {"r²SCAN+rVV10": 0.59, "HSE06-D3(BJ)": 0.74, "optB88-vdW": 0.37, "rev-vdW-DF2": 0.33}, "agreement": "The slab's 4 methods with dispersion agree on the sign, and span 0.41 eV, or 69% of r²SCAN+rVV10's value."}, {"quantity": "reaction energy with the by-product in the gas, from the surface before it", "eV": {"r²SCAN+rVV10": 1.97, "HSE06-D3(BJ)": 2.31, "optB88-vdW": 1.61, "rev-vdW-DF2": 1.27}, "agreement": "The slab's 4 methods with dispersion agree on the sign, and span 1.04 eV, or 53% of r²SCAN+rVV10's value."}, {"quantity": "desorption energy of the by-product, which includes the surface's relaxation afterwards, with no barrier searched for", "eV": {"r²SCAN+rVV10": 1.38, "HSE06-D3(BJ)": 1.57, "optB88-vdW": 1.24, "rev-vdW-DF2": 0.94}, "agreement": "The slab's 4 methods with dispersion agree on the sign, and span 0.63 eV, or 46% of r²SCAN+rVV10's value."}], "states": [{"state": "the path's start", "is": "a minimum", "energy_eV": 0.0, "lengths_Å": {"H106–N137": 3.41, "O105–H106": 0.96, "N137–Co83": 1.92}, "other_bonds_since_the_reactants": "Co82–C130 formed, and Co82–C126 parted"}, {"state": "the saddle", "is": "a saddle", "energy_eV": 0.87, "lengths_Å": {"H106–N137": 1.34, "O105–H106": 1.21, "N137–Co83": 2.08}, "angles_deg": {"O105–H106–N137": 169, "Co83–N137–H106": 102}, "imaginary_wavenumber_per_cm": 1108, "bonded_neighbours_Å": {"Co83": "O68 1.92, O79 1.97, O67 1.99, N137 2.08", "O105": "H106 1.21, Co88 2.01, Co84 2.02, Co85 2.06", "H106": "O105 1.21, N137 1.34", "N137": "H144 1.02, H106 1.34, C138 1.42, Co83 2.08"}, "bader_charges_e": {"Co83": 1.24, "O105": -1.24, "H106": 0.55, "N137": -1.23}, "moments_muB": {"cell": 0.0, "Co96": -2.62, "Co95": 2.55, "Co88": 2.53, "Co85": -2.53}, "gap_eV": {"r²SCAN+rVV10": 0.92, "HSE06-D3(BJ)": 1.97}, "dipole_e_Å": -0.66, "other_bonds_since_the_reactants": "Co82–C130 formed, and Co82–C126 parted"}, {"state": "the path's end", "is": "a minimum", "energy_eV": 0.59, "lengths_Å": {"H106–N137": 1.04, "O105–H106": 1.94, "N137–Co83": 2.16}, "bonded_neighbours_Å": {"Co83": "O68 1.90, O79 1.94, O67 1.96, N137 2.16", "O105": "Co88 1.94, Co84 1.95, Co85 1.95", "H106": "N137 1.04", "N137": "H144 1.02, H106 1.04, C138 1.45, Co83 2.16"}, "bader_charges_e": {"Co83": 1.24, "O105": -1.2, "H106": 0.45, "N137": -1.16}, "moments_muB": {"cell": 0.0, "Co96": -2.62, "Co95": 2.55, "Co88": 2.52, "Co93": 2.52}, "gap_eV": {"r²SCAN+rVV10": 0.93, "HSE06-D3(BJ)": 2.06}, "dipole_e_Å": -0.52, "other_bonds_since_the_reactants": "Co82–C126 parted"}, {"state": "the surface after the step", "is": "a minimum", "bonded_neighbours_Å": {"Co83": "O67 1.83, O68 1.85, O79 1.89", "O105": "Co88 1.90, Co84 1.92, Co85 1.93"}, "bader_charges_e": {"Co83": 1.13, "O105": -1.17}, "moments_muB": {"cell": 0.0, "Co96": -2.62, "Co95": 2.57, "Co88": 2.55, "Co86": 2.51}, "gap_eV": {"r²SCAN+rVV10": 0.9, "HSE06-D3(BJ)": 2.18}, "band_edges_from_the_vacuum_eV": {"r²SCAN+rVV10": {"highest_filled": -4.15, "lowest_empty": -3.25}, "HSE06-D3(BJ)": {"highest_filled": -4.87, "lowest_empty": -2.69}}, "dipole_e_Å": -0.72, "other_bonds_since_the_reactants": "Co82–C130 and Co96–N163 formed, and Co82–C126 parted"}, {"state": "the leaving gas", "is": "a molecule of C₆H₇N", "lengths_Å": {"H106–N137": 1.01}, "bonded_neighbours_Å": {"H106": "N137 1.01", "N137": "H144 1.01, H106 1.01, C138 1.39"}, "bader_charges_e": {"H106": 0.39, "N137": -1.15}, "homo_lumo_gap_eV": {"r²SCAN+rVV10": 4.29, "HSE06-D3(BJ)": 5.05}}], "vibrations_at_its_top": {"method": "r²SCAN+rVV10, harmonic, with imaginary wavenumbers written as negative", "moving_atoms": "C6H7NO", "zero_point_energy_less_the_reactants_eV": -0.09, "wavenumbers_per_cm": [3437, 3185, 3179, 3158, 3153, 3132, 1631, 1617, 1518, 1492, 1469, 1405, 1373, 1356, 1249, 1215, 1191, 1171, 1095, 1049, 1018, 989, 969, 888, 833, 828, 775, 748, 707, 638, 614, 563, 531, 459, 424, 421, 341, 300, 187, 178, 144, 106, 69, 42, -1103]}, "positions_Å": {"the saddle": "O67 -1.67 6.40 12.34; O68 -3.11 9.09 11.94; O79 -4.77 6.58 12.36; Co83 -3.17 7.51 13.03; Co84 -4.58 10.23 12.67; Co85 -3.20 12.66 12.88; Co88 -1.64 10.20 12.67; O105 -3.09 10.87 13.88; H106 -3.03 9.79 14.43; N137 -3.07 8.52 14.84; C138 -4.02 8.60 15.89; C139 -5.32 9.03 15.62; C140 -6.22 9.28 16.65; C141 -5.85 9.08 17.97; C142 -4.56 8.64 18.25; C143 -3.66 8.41 17.23; H144 -2.17 8.28 15.26; H145 -5.63 9.22 14.60; H146 -7.21 9.65 16.40; H147 -6.55 9.30 18.77; H148 -4.25 8.49 19.28; H149 -2.64 8.10 17.45", "the surface after the step": "O67 -1.45 6.23 12.25; O68 -3.16 9.00 12.10; O79 -4.79 6.60 12.25; Co83 -3.00 7.19 12.43; Co84 -4.59 10.24 12.85; Co85 -3.22 12.65 12.84; Co88 -1.70 10.19 12.85; O105 -3.13 10.99 13.83"}, "notes_on_the_results": {"doubts": ["By the surface after the step, Co96–N163 formed too. The energies include that."]}}], "rates": {"about": "Rates are by transition-state theory, from each named method's energies on r²SCAN+rVV10's structures, with a value for each temperature. The spread is the range of the methods' logarithms. rev-vdW-DF2 and optB88-vdW are close kin, so their agreement shows little. Gases are ideal, with their translation, rigid rotation, symmetry number and spin. Calculated vibrations are r²SCAN+rVV10's harmonic ones, of the whole molecule and of the surface's light atoms that it engages. A small imaginary one counts as real, and any under 50 cm⁻¹ is raised to that. Every site is taken to cover 0.2 nm², to match the calculated one, to ignore its neighbours and to trap each molecule that strikes it while it's empty. Desorption follows from that by detailed balance. “At once” marks a constant over kT/h, about 10¹³ s⁻¹, where this theory fails and no spread is given. A reaction's rate is how fast an unreacted site is converted for good, if that were its only reaction. A layer's group that leaves as a molecule counts as lost only once it's in the gas. Tunnelling, other conformers and a weakly bound molecule's free gliding are left out, so the spread isn't the whole error. These are single steps on an ideal face, and not rates of growth.", "celsius": [150, 250, 350, 450], "reactions": [{"equation": "C₆H₆N* + H* → aniline", "vibrations": "calculated", "over_its_transition_state": {"log10_prefactor_per_second_at_250_C": 12.6, "arrhenius_activation_energy_eV_at_250_C": {"r²SCAN+rVV10": 0.77, "rev-vdW-DF2": 0.65, "optB88-vdW": 0.69, "HSE06-D3(BJ)": 0.81}, "log10_rate_constant_per_second": {"r²SCAN+rVV10": [3.5, 5.2, 6.4, 7.3], "rev-vdW-DF2": [5.0, 6.4, 7.4, 8.2], "optB88-vdW": [4.4, 6.0, 7.1, 7.8], "HSE06-D3(BJ)": [3.0, 4.9, 6.1, 7.0], "spread": [2.0, 1.5, 1.3, 1.2]}}, "log10_reverse_rate_constant_per_second": {"r²SCAN+rVV10": [11.3, 11.6, 11.8, 12.0], "rev-vdW-DF2": [9.7, 10.3, 10.7, 11.1], "optB88-vdW": [9.6, 10.2, 10.7, 11.0], "HSE06-D3(BJ)": [12.6, 12.7, 12.7, 12.8], "spread": [3.0, 2.5, 2.0, 1.8]}, "desorption_of_its_by_product": {"log10_prefactor_per_second_at_250_C": 18.2, "arrhenius_activation_energy_eV_at_250_C": {"r²SCAN+rVV10": 1.27, "rev-vdW-DF2": 0.84, "optB88-vdW": 1.14, "HSE06-D3(BJ)": 1.47}, "log10_rate_constant_per_second": {"r²SCAN+rVV10": [3.0, 5.9, 7.9, 9.3], "rev-vdW-DF2": [8.2, 10.1, 11.4, 12.3], "optB88-vdW": [4.6, 7.2, 9.0, 10.2], "HSE06-D3(BJ)": [0.7, 4.0, 6.3, 7.9], "spread": [7.5, 6.1, 5.1, 4.4]}}, "log10_rate_per_site_per_second": {"r²SCAN+rVV10": [-4.8, -0.4, 2.5, 4.6], "rev-vdW-DF2": [3.5, 6.0, 7.3, 8.1], "optB88-vdW": [-0.5, 3.0, 5.4, 7.0], "HSE06-D3(BJ)": [-8.9, -3.7, -0.3, 2.2], "spread": [12.4, 9.7, 7.6, 5.9]}}]}, "run_times": ["r²SCAN+rVV10 relaxation in our DFT code, with the learned potential PET-MAD, given Zn for Co, choosing the steps, 3 runs (161 to 175 atoms): 49 to 106 s each on one H200.", "r²SCAN+rVV10 single point in our DFT code, with a search for lower electronic states, 6 runs (161 to 175 atoms): 485 to 1,003 s each on 16 vCPUs (AMD EPYC, Intel Xeon).", "search for the step's paths with the learned potential PET-MAD and D3(BJ) (175 atoms): 3,528 s on 32 vCPUs (AMD EPYC).", "r²SCAN+rVV10 search for saddles and their ends in our DFT code, with the learned potential PET-MAD, given Zn for Co, choosing the steps, 2 runs (175 atoms): 335 to 359 s each on one H200.", "r²SCAN+rVV10 relaxation of a molecule in our DFT code, with the learned potential PET-MAD choosing the steps (14 atoms): 41 s on 8 vCPUs (AMD EPYC).", "r²SCAN+rVV10 single point of a molecule in our DFT code, with a search for lower electronic states (14 atoms): 68 s on 8 vCPUs (AMD EPYC).", "rev-vdW-DF2 single point of a molecule in our DFT code, with a search for lower electronic states (14 atoms): 48 s on 8 vCPUs (Intel Xeon).", "optB88-vdW single point of a molecule in our DFT code, with a search for lower electronic states (14 atoms): 35 s on 8 vCPUs (AMD EPYC).", "HSE06-D3(BJ) single point of a molecule in our DFT code, with a search for lower electronic states (14 atoms): 49 s on 8 vCPUs (AMD EPYC).", "rev-vdW-DF2 single point in our DFT code, with a search for lower electronic states (175 atoms): 345 s on 16 vCPUs (AMD EPYC).", "optB88-vdW single point in our DFT code, with a search for lower electronic states (175 atoms): 318 s on 16 vCPUs (AMD EPYC).", "HSE06-D3(BJ) single point in our DFT code, with a search for lower electronic states (175 atoms): 66 s on one H200.", "rev-vdW-DF2 single points on 3 structures in our DFT code, with a search for lower electronic states (175 atoms): 1,140 s on 16 vCPUs (AMD EPYC).", "optB88-vdW single points on 3 structures in our DFT code, with a search for lower electronic states (175 atoms): 1,149 s on 16 vCPUs (AMD EPYC).", "HSE06-D3(BJ) single points on 3 structures in our DFT code, with a search for lower electronic states (175 atoms): 239 s on one H200.", "r²SCAN+rVV10 force constants by finite differences in our DFT code, 7 runs (161 to 175 atoms): 1,166 to 4,361 s each on 16 vCPUs (AMD EPYC, Intel Xeon).", "r²SCAN+rVV10 force constants by finite differences in our DFT code (14 atoms): 447 s on 8 vCPUs (AMD EPYC)."]}